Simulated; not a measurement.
{"formula": "KSrP", "space_group": "Pnma", "property": "electric field gradients and quadrupole couplings", "method": {"name": "r²SCAN+rVV10", "program": "dft", "known_error": "In our tests on 74 crystals, 83 quadrupole couplings of various elements lay typically 10% from the measured ones, and within 25% four times in five, though small ones can be far off."}, "notes": ["The gradients are for atoms at rest. Vzz is the tensor's principal value of largest size. A coupling is the size of eQVzz/h, for the isotope's tabulated quadrupole moment Q (Stone, IAEA, INDC(NDS)-0833, 2021).", "The remaining notes are on the crystal's structure and ground state.", "The gap in r²SCAN+rVV10 is typically 20 to 30% too narrow, by our tests."], "values": {"sites": {"K": {"Vzz_1e21_V_per_m2": -0.93, "asymmetry": 0.71, "Vzz_axis": "at 41° to its shortest bond (to P)", "isotope": "39K", "quadrupole_coupling_size_MHz": 1.35, "highest_NQR_line_MHz": 0.73}, "Sr": {"Vzz_1e21_V_per_m2": 3.58, "asymmetry": 0.45, "isotope": "87Sr", "quadrupole_coupling_size_MHz": 26.4, "highest_NQR_line_MHz": 4.32}, "P": {"Vzz_1e21_V_per_m2": 0.82, "asymmetry": 0.33}}}, "structure": {"cell": {"a": 8.366, "b": 5.084, "c": 8.844}, "sites": [["K", "4c", 0.0144, 0.25, 0.1736], ["Sr", "4c", 0.1537, 0.25, 0.5862], ["P", "4c", 0.2887, 0.25, 0.9038]], "relaxed_in": "r²SCAN+rVV10", "starting_structure": "a calculated one from the Open Quantum Materials Database"}, "ground_state": {"method": "r²SCAN+rVV10", "program": "dft", "energy_above_hull_meV_per_atom": 0, "magnetic_order": "none"}, "run_times": {"this_property": ["r²SCAN+rVV10 single point with electric field gradients (12 atoms, 108 k-points): 34 s on 4 vCPUs (Intel Xeon)."]}}